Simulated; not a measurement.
{"formula": "Ca4SbAsI2", "space_group": "P2/m", "property": "effective masses", "method": {"name": "r²SCAN+rVV10 without spin–orbit coupling or phonons, as the bare bands' conductivity masses, averaged over each edge's carriers at 300 K", "program": "The DFT code and BoltzTraP2 26.3.1", "known_error": "In our tests against HSE06 with spin–orbit coupling, r²SCAN's mean masses were 8% off for the electrons of 12 semiconductors and 13% off for the holes of nine, which were mostly too light."}, "notes": ["A carrier's mass is the harmonic mean over directions.", "The distance to the next band is the least at one k-point, among the states within 0.1 eV of the edge.", "Spin–orbit coupling on its heavy atoms can change the masses markedly.", "Coordinates of k are in the reciprocal axes of the conventional cell.", "The remaining notes are on the crystal's structure and ground state.", "The gap in r²SCAN+rVV10 is typically 20 to 30% too narrow, by our tests."], "values": {"electron_mass_mₑ": 0.47, "electron_masses_by_direction_mₑ": {"at 16° from a": 0.44, "along b": 0.46, "at 16° from the normal to the ab plane": 0.5}, "electron_density_of_states_mass_mₑ": 0.76, "effective_density_of_conduction_states_at_300_K_per_cm3": 1.6e+19, "conduction_bottom_at": "zone-boundary point k = (0.5, 0.5, −0.5)", "distance_to_the_next_conduction_band_eV": 0.04, "hole_mass_mₑ": 0.83, "hole_masses_by_direction_mₑ": {"along b": 0.32, "at 10° from the normal to the ab plane": 3.2, "at 10° from a": 5.0}, "hole_density_of_states_mass_mₑ": 1.3, "effective_density_of_valence_states_at_300_K_per_cm3": 3.9e+19, "valence_top_at": "Γ", "distance_to_the_next_valence_band_eV": 0.12}, "structure": {"cell": {"a": 7.773, "b": 4.474, "c": 7.869, "beta": 109.23}, "sites": [["Ca", "2m", 0.2768, 0, 0.801], ["Ca", "2n", 0.2462, 0.5, 0.2032], ["Sb", "1a", 0, 0, 0], ["As", "1e", 0.5, 0.5, 0], ["I", "1f", 0, 0.5, 0.5], ["I", "1g", 0.5, 0, 0.5]], "relaxed_in": "r²SCAN+rVV10", "starting_structure": "a calculated one from the Alexandria database"}, "ground_state": {"method": "r²SCAN+rVV10", "program": "dft", "energy_above_hull_meV_per_atom": 19, "magnetic_order": "none"}, "run_times": {"this_property": ["r²SCAN+rVV10 single point with band energies, 5 runs (8 atoms, 36 k-points): from 6 s (bands at 259 k-points) to 15 s (bands at 320 k-points) on 16 vCPUs, summing to 61 s.", "r²SCAN+rVV10 single point with band energies (8 atoms, 36 k-points, bands at 47 k-points): 25 s on 4 vCPUs (Intel Xeon).", "BoltzTraP2, band interpolation and Boltzmann transport (8 atoms, 4 bands, 624 irreducible k-points): 37 s on 4 vCPUs (AMD EPYC).", "Together these used 20 vCPU-minutes."]}}